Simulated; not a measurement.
{"formula": "Y3Ru4Ga4", "space_group": "Immm", "property": "orbital make-up of the electronic states", "method": {"name": "r²SCAN, with Löwdin's projections of the states", "program": "our DFT code", "known_error": "In our tests on 61 crystals, our DFT code and VASP agreed within 0.05 eV on a centre and 1 point on a share nine times in ten, but another choice of orbitals often changes a share by 10 to 60% of itself, and typically moves a centre by 0.1 eV, or by 0.3 for an early metal's d and 0.7 for a metal's p."}, "notes": ["Our DFT code projects the states on free atoms' orbitals, made orthogonal by Löwdin's method, and our own script averages over energy, so counts and shares are approximate.", "A shell's centre is the mean energy of the middle 80% of its filled states, over all its element's atoms, and its marks are the means around their 10% and 90% points. Its count includes its share of the bonds, so a formally empty shell has one too.", "Energies are from the Fermi level, and states are counted down to −12 eV, or −17 for Y 4d, Ga 4s and Ga 4p. A shell may have gaps between its marks, so its centre is a mean and needn't be a level. Weight in a distant band can pull a mark far out, and the centre too.", "Densities of states are of both spins, and are converged to about 5%, except beside narrow peaks and in dips. Those at the Fermi level are averaged over about 0.1 eV, so beside a steep edge they take in its tail.", "The rest of the states lies in shells that aren't named, such as most elements' outer s, or in no orbital, as between the atoms. Most metals' empty p shells aren't projected on, so their neighbours' counts and shares take in part of that weight.", "The d shell of Y is wide enough to take in part of the neighbours' states, so its weight in the filled states and at the Fermi level can be too high.", "The remaining notes are on the crystal's structure and ground state.", "r²SCAN can give a metal moments that are too large, or that the real one lacks, and can choose the wrong order."], "caution": "The crystal's structure or ground state is in some doubt; see the notes after the results.", "structure": {"cell": {"a": 3.548, "b": 4.306, "c": 26.622}, "sites": [["Y", "2a", 0, 0, 0], ["Y", "4j", 0.5, 0, 0.3551], ["Ru", "4i", 0, 0, 0.2555], ["Ru", "4j", 0.5, 0, 0.095], ["Ga", "4i", 0, 0, 0.45], ["Ga", "4j", 0.5, 0, 0.1896]], "relaxed_in": "r²SCAN", "starting_structure": "a calculated one from the Alexandria database"}, "values": {"filled_shells": {"Y 4d": {"electrons_per_atom": 2.0, "centre_eV": -2.32, "lower_mark_eV": -6.2, "upper_mark_eV": -0.4}, "Ru 4d": {"electrons_per_atom": 7.4, "centre_eV": -2.03, "lower_mark_eV": -4.0, "upper_mark_eV": -0.7}, "Ga 4s": {"electrons_per_atom": 1.1, "centre_eV": -6.77, "lower_mark_eV": -8.1, "upper_mark_eV": -2.9}, "Ga 4p": {"electrons_per_atom": 2.1, "centre_eV": -2.64, "lower_mark_eV": -5.1, "upper_mark_eV": -0.6}}, "states_at_the_fermi_level_per_eV_per_atom": 0.57, "mean_states_per_eV_per_atom_in_ranges_from_the_fermi_level": {"−1.5 to 0 eV": 0.93, "−0.3 to 0 eV": 0.57, "0 to 0.3 eV": 0.58, "0 to 1.5 eV": 0.65}, "shares_at_the_fermi_level_percent": {"Ru 4d": 45, "Y 4d": 24, "Ga 4p": 21, "Ga 4s": 3, "the rest": 7}, "states_at_the_fermi_level_per_eV_per_atom_of_its_element": {"Y 4d": 0.51, "Ru 4d": 0.71, "Ga 4s": 0.041, "Ga 4p": 0.34}}, "ground_state": {"method": "r²SCAN", "program": "our DFT code", "energy_above_hull_meV_per_atom": 85, "magnetic_order": "ferromagnetic", "kind_of_order_is_decided_in_this_method": false}, "notes_on_the_results": {"notes": ["Within 1.5 eV of the Fermi level the density of states, per eV and atom and averaged over about 0.1 eV, is highest (1.42) at −1.40 eV. Within 1.5 eV of the Fermi level it is lowest (0.47) at +0.35 eV.", "The remaining notes are on the crystal's structure and ground state.", "The crystal's relaxation began in space group C2/m with 11 atoms in the primitive cell, and ended within 0.03 Å of the higher symmetry of space group Immm.", "The magnetic order is undecided, since the lowest states are too close to rank with confidence.", "The ground state leaves out spin–orbit coupling, which is strong on Ru, and can change or remove the moments, and with them the order and any gap."]}, "run_times": {"this_property": ["Our DFT code, r²SCAN single point with density of states, 2 runs (11 atoms, 4,864-point k-mesh for the density of states, spin-polarised): 5.4 min (640 k-points) and 7.1 min (2,535 k-points) on 16 vCPUs (Intel Xeon)."]}}